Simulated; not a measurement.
{"formula": "SrAgF4", "space_group": "I4/mcm", "property": "a calculation that gave no result", "of": {"calculation": "magnetocrystalline anisotropy", "settings": {"functional": "r2SCAN", "self-consistent": false}}, "method": {"name": "magnetocrystalline anisotropy, for the crystal as relaxed in r²SCAN", "program": "dft"}, "notes": ["The remaining notes are on the crystal's structure and ground state.", "r²SCAN can choose the wrong magnetic order, or give one to a crystal that really has none."], "caution": "The crystal's structure or ground state is in some doubt; see the notes after the results.", "structure": {"cell": {"a": 5.756, "c": 11.136}, "sites": [["Ag", "4d", 0, 0.5, 0], ["Sr", "4a", 0, 0, 0.25], ["F", "16l", 0.1873, 0.6873, 0.129]], "relaxed_in": "r²SCAN", "starting_structure": "a calculated one, made by putting other elements into a structure from the Materials Project or the Crystallography Open Database and relaxing it with the learned potential PET-OMat"}, "ground_state": {"method": "r²SCAN", "program": "dft", "energy_above_hull_meV_per_atom": 0, "magnetic_order": "antiferromagnetic"}, "notes_on_the_results": {"notes": ["The anisotropy is not settled, since the spins' response to spin–orbit coupling could not be solved in second variation. Self-consistent runs, which don't need that response, weren't made.", "The remaining notes are on the crystal's structure and ground state.", "Without a U, the gap in r²SCAN of a compound with moments on an open d shell can be several times too narrow."]}, "run_times": {"this_calculation": ["r²SCAN single point with force-theorem magnetic anisotropy, stopped by an error (24 atoms, 32 k-points, spin-polarised): 36 s on 16 vCPUs (AMD EPYC).", "r²SCAN single point (24 atoms, 32 k-points, spin-polarised): 71 s on 4 vCPUs (AMD EPYC).", "pymatgen, Ewald sums of magnetic dipoles: 2 s on 4 vCPUs (AMD EPYC).", "Together these used 14 vCPU-minutes."]}}